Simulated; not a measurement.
{"formula": "SnGe3", "space_group": "P-4m2", "property": "dilute substitutional solute", "of": {"solute": "Cr"}, "method": {"name": "r²SCAN supercell, relaxed in a fixed cell and corrected for its strain", "program": "dft", "known_error": "In pure non-magnetic metals, plain r²SCAN missed 22 measured heats of solution by 0.13 eV on average and up to 0.5, 32 changes of volume by 0.6 Å³ and up to 3.8, with transition metals' the worst, and 18 bindings with a vacancy by 0.07 eV and up to 0.2, and all three heats at saturation were 0.3 to 0.7 eV too high; no compound was checked."}, "notes": ["One atom of Cr took the place of one of Ge or Sn in a supercell of 48 atoms that repeats every 11.1 Å, and the atoms were relaxed in the fixed cell. Each of three unlike sites was calculated.", "No site between the atoms was calculated. Each relaxation kept its starting symmetry, so a lower form with less would have been missed. Zero-point motion and the entropy of vibrations are left out.", "An element's sites are numbered in the order in which the structure lists them.", "The values leave out spin–orbit coupling.", "The remaining notes are on the crystal's structure and ground state.", "r²SCAN puts grey tin, the reference for Sn, about 0.1 eV per atom too far below white tin, the metal (against the real difference in Mehl et al., arXiv:2010.07168). So a metal's formation energy can be about 0.1 eV too high for each Sn atom, as our fit to measured intermetallics also finds, with a wide scatter. That changes its energy above the hull only where elemental Sn is a competing phase."], "caution": "Some of these results are doubtful; see the notes after them.", "structure": {"cell": {"a": 4.17, "c": 5.929}, "sites": [["Sn", "1a", 0, 0, 0], ["Ge", "1c", 0.5, 0.5, 0.5], ["Ge", "2g", 0, 0.5, 0.2675]], "relaxed_in": "r²SCAN", "starting_structure": "an ordered model of a disordered alloy, made by putting other elements into a structure from the Materials Project or the Crystallography Open Database and relaxing it with the learned potential PET-OMat"}, "values": {"replaces": "Ge", "site": ["Ge", "1c", 0.5, 0.5, 0.5], "heat_of_solution_from_its_element_eV": 1.45, "chemical_potential_of_the_replaced_atom_for_that_heat_from_its_element_eV": 0.0, "heat_of_solution_at_saturation_eV": 1.47, "change_of_volume_Å3_per_solute_atom": 0.3, "solute_moment_μB": 3.1}, "ground_state": {"method": "r²SCAN", "program": "dft", "energy_above_hull_meV_per_atom": 48, "magnetic_order": "none"}, "notes_on_the_results": {"notes": ["Its heat of solution on Ge1 is 1.45 eV, counted from antiferromagnetic bcc Cr (space group Im-3m). That is for the growth of the host that favours the solute most, with a chemical potential, counted from the element at 0 K, of 0.00 eV for Ge, in equilibrium with elemental Sn. It would be 1.50 eV on Sn and 1.75 eV on Ge2, in the growth that favours each. At saturation the heat on Ge1 is 1.47 eV, with chemical potentials, counted from the elements at 0 K, of −0.02 eV for Cr and 0.00 eV for Ge, in equilibrium with elemental Sn and solid Cr₅Ge₃ from the Materials Project. The higher that is, the less dissolves. The host lies 48 meV per atom above its competing phases, which set the chemical potentials. Its own atoms' are on average that much higher, and one element's may be several times that, which would shift the heats. r²SCAN puts the magnetic metal Cr too low in energy beside many of its compounds, so a heat that is counted from it may be some tenths of an eV too high, above all where the solute loses its moment.", "Relaxing moves the nearest atoms: 4 Ge by 0.01 Å inwards on average. By the cell's stress and the host's bulk modulus, each atom of Cr would swell the crystal by 0.3 Å³, or 1% of a mean atom's volume. The Cr has a moment of 3.08 μB. A real solute's may fluctuate or be screened, which this calculation can't show, and its size and heat depend on it. The cell has a net moment of 2.51 μB, along the solute's.", "Only the neutral solute was calculated. The host's bands only touch or overlap slightly, so the real crystal may have a gap, and a charged solute may then cost less.", "The remaining notes are on the crystal's structure and ground state.", "The ground state's bands, in r²SCAN, touch or overlap only slightly, and that functional can close a real gap."]}, "run_times": {"this_property": ["Choice of a supercell: 2 s on 16 vCPUs (AMD EPYC).", "r²SCAN single point (4 atoms, 1,680 k-points): 70 s on 4 vCPUs (AMD EPYC).", "r²SCAN single point, 8 runs: from 23 s (4 atoms, 1,680 k-points) to 9.0 min (48 atoms, 140 k-points, spin-polarised) on 16 vCPUs (AMD EPYC), summing to 30 min.", "r²SCAN relaxation in a fixed cell, 9 runs (48 atoms, 12 k-points): from 42 s (4 steps) to 2.5 min (spin-polarised, 6 steps) on 16 vCPUs (AMD EPYC), summing to 12 min.", "Together these used 11 vCPU-hours.", "Its runs, timed or not, include those on the perfect crystal, but not any shared ones behind its elements' energies and its competing phases."]}}